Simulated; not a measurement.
{"formula": "ScNiPtIn", "space_group": "F-43m", "property": "magnetic moments under pressure", "method": {"name": "r²SCAN, from cells of slightly less and more volume with the shape and atoms relaxed, at 0 K", "program": "dft", "known_error": "In our tests of r²SCAN on three strongly magnetic metals, the net moment's fall with pressure was within 12% of the measured one in two of them, but three times too small in YFe₂, and in 29 crystals whose d ln m/d ln V was 1 or more, another meta-GGA found no magnetic order in half, and typically differed by a factor of two in the rest."}, "notes": ["The values leave out spin–orbit coupling."], "caution": "The crystal's structure or ground state is in some doubt; see the notes after the results.", "structure": {"cell": {"a": 6.405}, "sites": [["Sc", "4a", 0, 0, 0], ["Ni", "4c", 0.25, 0.25, 0.25], ["Pt", "4d", 0.75, 0.75, 0.75], ["In", "4b", 0.5, 0.5, 0.5]], "relaxed_in": "r²SCAN", "starting_structure": "a calculated one from the Open Quantum Materials Database"}, "values": {"log_moment_slope_with_log_volume": 5.37, "hydrostatic_bulk_modulus_GPa": 144}, "ground_state": {"method": "r²SCAN", "program": "dft", "energy_above_hull_meV_per_atom": 45, "magnetic_order": "antiferromagnetic", "kind_of_order_is_decided_in_this_method": false}, "notes_on_the_results": {"notes": ["With 2% less and more volume (steps of 0.02 in ln V), and the shape and atoms relaxed, in the same magnetic order, the pressure changes by +3.02 and −2.75 GPa, which is a bulk modulus of 144 GPa.", "The integral of the spin density's size, which is 0.13 μB per atom, changes by −11.37% when squeezed and by +10.12% when stretched, so d ln m/d ln V is 5.37.", "The remaining notes are on the crystal's structure and ground state.", "The magnetic order is undecided, since the lowest states are too close to rank with confidence. Only some starts reach its moments, and DFT often gives such a metal moments that the real one lacks, so this one's may not be real."]}, "run_times": {"this_property": ["r²SCAN relaxation in a fixed cell, 5 runs (8 atoms, 864 k-points, spin-polarised): from 16 s (2 steps) to 38 s (3 steps) on 16 vCPUs, summing to 2.1 min."]}}